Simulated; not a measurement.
{"layers_of": "TiCp", "formula": "TiC5H5", "series": "Only the coverage changes.", "abbreviations": {"Cp": "cyclopentadienyl, C5H5"}, "face": "C54-TiSi₂(131)", "about": "Part of a network of reactions for the thermal atomic layer deposition of TiSi2 on itself. The slab was cut from the crystal at rev-vdW-DF2's lattice (a = 4.805, b = 8.267, c = 8.541 Å), and is 7.5 Å thick, with its lowest 50% of atoms held and Si and Ti outermost. In rev-vdW-DF2 its surface energy is 10% above that of the lowest face that was tried, (111), at chemical potentials midway between those of the film's equilibria with its two neighbouring solids. In rev-vdW-DF2's tests of this slab with Cl, CO and an adatom, a finer k-mesh than the energies' moved an energy of adsorption by up to 0.01 eV (0.8%), a wider cell (where the site was the same) by 0.008 eV (0.5%), and more held layers by 0.01 eV (0.7%), where the percentages are of those energies' mean size. By rev-vdW-DF2's static energies this ending would take up more Si even at the film's Si-poor limit, so a lone fragment here binds to a face that would probably be partly covered. The film is taken to be this form of the crystal, though it may grow in another, or be amorphous.", "method": "Plane-wave PAW DFT in our DFT code. rev-vdW-DF2 made the structures and vibrations, from starts that learned potentials proposed, and r²SCAN+rVV10, optB88-vdW and RPBE are single points on those structures. optB88-vdW is close kin to rev-vdW-DF2, so their agreement shows little. RPBE has no dispersion, so it binds large fragments too weakly, to the slab and to each other. A star marks what is adsorbed. Energies are electronic, with no zero-point energy unless they say so. PET-MAD ran with D3 dispersion. The slab is Ti40Si80, with its lowest 60 atoms held, in a cell of 1.84 nm² by 27.5 Å, with a dipole correction. Its k-mesh is 2×2 shifted for structures and 3×3 for energies, which are extrapolated from a Gaussian smearing of 0.2 eV. Each energy had a search for lower electronic states. rev-vdW-DF2's also tested for a magnet, and the other methods have spin only where it found one. Each layer is the lowest that was found with every copy whole and touching the slab, and with no atom of the slab over about 1.8 Å from its site. It has to repeat with the cell, so an order that doesn't fit is missed. Copies may not come within bonding distance, of about 1.25 single bonds, except by metal, Si or B atoms, or as bare P. Nothing here tests a layer against breaking up, or against a compound of the film. The cell holds only a few copies, and some counts can't pack evenly in it. So where the binding jumps, and by how much, depends on the cell as well as on the ligand. ", "known_errors": ["Against 9 binding energies of H, O and small molecules on Ru, Rh and Ir, derived from measurements, the mean absolute error was 0.33 eV (29% of the mean size) in rev-vdW-DF2, 0.49 (43%) in r²SCAN+rVV10, 0.33 (29%) in optB88-vdW and 0.29 (25%) in RPBE. In rev-vdW-DF2, all of them were too strong. RPBE's error is mostly that of NH₃ and two alkanes, which it binds too weakly or not at all. In rev-vdW-DF2, 7 differences between them of over 0.2 eV (0.61 on average) were 25% off, and 100% had the right sign. So rev-vdW-DF2 missed our pass mark (0.2 eV and 25%, with differences under 50% off and 85% right in sign). Trends between faces are barely tested. No measured case had a halogen, a precursor or a large ligand, or was on Mo or a compound.", "Against the 7 densest layers seen in vacuum on Ru and Rh, the mean absolute error was 0.10 of a layer (17% of the mean size) in rev-vdW-DF2, 0.14 (23%) in r²SCAN+rVV10, 0.10 (17%) in optB88-vdW and 0.08 (14%) in RPBE. Ours end where one more molecule binds by under 30 kT, partly at assumed temperatures, and Cl's and Br's were 56% and 31% too dense in rev-vdW-DF2, though slow sticking may limit the measured ones. Against 2 measured falls of binding with coverage on Ru, the mean absolute error was 0.18 eV (41% of the mean size) in rev-vdW-DF2, 0.15 (34%) in r²SCAN+rVV10, 0.18 (40%) in optB88-vdW and 0.07 (16%) in RPBE. So rev-vdW-DF2 met our pass mark (20% in the layers, and 0.2 eV and 50% in the falls). No measured case was of a large ligand, or on Mo or a compound.", "For 42 random fragments and faces, a search twice as long from another seed differed by 0.010 eV a copy on average over 216 counts (4% of their mean change with coverage), and 0.24 at worst, where no atom of the slab had moved by over 0.8 Å. Where one had, it was 0.037 eV a copy on average over 69 counts (11% of their mean change with coverage), and 0.23 at worst.", "In 54 random cases with no spin in the narrower cells, VASP's r²SCAN+rVV10 gave the changes in a copy's mean energy with coverage within 0.011 eV of this program's on average (2.4% of their mean size), and 0.05 eV at worst."], "search": "At each count the learned potential PET-MAD began 64 to 96 relaxations, of ordered and random arrangements and of changes to the lowest. Another learned potential also ranked the lowest, with short anneals. DFT relaxed up to 5 of each count, and a lower one may exist.", "reaction": "Ti(solid) + 5 CH4(g) → Ti(Cp)* + 7.5 H2(g)", "how_to_read": "A further copy's energy is the mean for those added since the row before. Structures have z from the clean slab's highest atom, and leave out H. Distances between copies leave out H.", "clean_face_in_rev-vdW-DF2": {"sides_Å": [[15.2, 0.0], [-5.85, 12.12]], "repeats_of_its_smallest_cell": 5, "work_function_eV": 4.37, "highest_atoms_Å": "Si 4.15 6.30 -2.34; Si 3.45 1.45 -2.34; Si 11.40 3.87 -2.34; Si -3.10 8.72 -2.34; Si 4.85 11.15 -2.34; Ti 6.77 7.06 -2.31; Ti 6.07 2.21 -2.31; Ti -1.17 4.63 -2.31; Ti -0.47 9.48 -2.31; Ti 7.47 11.91 -2.31; Si 1.42 5.46 -2.25; Si 0.72 0.61 -2.24; Si 8.67 3.04 -2.24; Si 9.37 7.89 -2.25; Si 2.12 10.31 -2.24; Si 3.46 8.85 -0.62; Si 2.76 4.00 -0.62; Si 10.70 6.42 -0.62; Si -3.79 11.27 -0.62; Si 10.01 1.57 -0.62; Ti 5.97 9.66 -0.63; Ti 5.27 4.81 -0.63; Ti -1.97 7.24 -0.63; Ti -1.28 12.08 -0.63; Ti 12.52 2.39 -0.63; Si 8.57 10.44 -0.55; Si 7.87 5.59 -0.55; Si 0.62 8.01 -0.55; Si 7.17 0.74 -0.55; Si -0.08 3.16 -0.55; Si 7.93 8.06 -0.04; Si 7.24 3.21 -0.04; Si -0.01 5.63 -0.04; Si 0.69 10.48 -0.04; Si 14.48 0.79 -0.04; Ti 2.65 6.50 -0.07; Ti 1.95 1.65 -0.07; Ti 9.90 4.07 -0.07; Ti 10.60 8.93 -0.07; Ti 3.35 11.35 -0.07; Si 5.33 7.25 0.00; Si 4.63 2.40 0.00; Si 12.58 4.83 0.00; Si -1.92 9.68 0.00; Si 6.03 12.10 0.00"}, "layers": [{"copies": 1, "per_nm²": 0.5, "each_further_copy_eV": {"rev-vdW-DF2": 3.45, "r²SCAN+rVV10": 3.89, "optB88-vdW": 3.39, "RPBE": 4.79, "range": "1.40 eV, 36% of their mean size (0.50 eV without RPBE)", "signs": "agree"}, "in_rev-vdW-DF2": {"copies_by_their_bonds": {"C to 1 Ti; Ti to 3 Si and 2 Ti": 1}, "bonds_to_the_slab_Å": {"C–Ti": "2.56", "Ti–Si": "2.51 to 2.64", "Ti–Ti": "2.87 to 3.02"}, "mean_bader_charge_e": 0.6, "work_function_eV": 4.14, "moment_of_the_cell_μB": 1.08, "largest_move_of_a_slab_atom_Å": 0.31, "structure_Å": "Ti 8.72 1.69 1.45; C 9.04 -0.34 2.50; C 10.00 0.56 3.07; C 9.30 1.58 3.74; C 7.90 1.30 3.64; C 7.74 0.11 2.91"}}, {"copies": 2, "per_nm²": 1.1, "each_further_copy_eV": {"rev-vdW-DF2": 3.35, "r²SCAN+rVV10": 3.9, "optB88-vdW": 3.32, "RPBE": 4.91, "range": "1.59 eV, 41% of their mean size (0.58 eV without RPBE)", "signs": "agree"}, "mean_of_all_copies_eV": {"rev-vdW-DF2": 3.4, "r²SCAN+rVV10": 3.9, "optB88-vdW": 3.36, "RPBE": 4.85}, "in_rev-vdW-DF2": {"copies_by_their_bonds": {"C to 1 Ti; Ti to 3 Si and 2 Ti": 1, "C to 1 Ti; H to 1 Ti; Ti to 3 Si and 2 Ti": 1}, "bonds_to_the_slab_Å": {"C–Ti": "2.48 to 2.50", "H–Ti": "2.08", "Ti–Si": "2.51 to 2.67", "Ti–Ti": "2.89 to 3.10"}, "to_the_nearest_other_copy_Å": "3.26", "mean_bader_charge_e": 0.55, "work_function_eV": 3.94, "moment_of_the_cell_μB": 0.87, "largest_move_of_a_slab_atom_Å": 0.31, "structure_Å": "Ti 9.35 6.51 1.50; C 9.69 4.44 2.44; C 10.67 5.30 3.05; C 9.98 6.28 3.79; C 8.58 6.03 3.69; C 8.40 4.88 2.89; Ti -5.04 11.42 1.46; C -4.78 9.44 2.44; C -3.78 10.27 3.06; C -4.45 11.29 3.78; C -5.85 11.06 3.68; C -6.06 9.91 2.89"}}, {"copies": 3, "per_nm²": 1.6, "each_further_copy_eV": {"rev-vdW-DF2": 3.35, "r²SCAN+rVV10": 3.89, "optB88-vdW": 3.32, "RPBE": 4.94, "range": "1.62 eV, 42% of their mean size (0.57 eV without RPBE)", "signs": "agree"}, "mean_of_all_copies_eV": {"rev-vdW-DF2": 3.39, "r²SCAN+rVV10": 3.89, "optB88-vdW": 3.34, "RPBE": 4.88}, "in_rev-vdW-DF2": {"copies_by_their_bonds": {"C to 1 Ti; H to 1 Ti; Ti to 3 Si and 2 Ti": 2, "C to 1 Ti; Ti to 3 Si and 2 Ti": 1}, "bonds_to_the_slab_Å": {"C–Ti": "2.43 to 2.50", "H–Ti": "2.05 to 2.09", "Ti–Si": "2.50 to 2.67", "Ti–Ti": "2.90 to 3.10"}, "to_the_nearest_other_copy_Å": "3.15 to 3.22", "mean_bader_charge_e": 0.51, "work_function_eV": 3.79, "moment_of_the_cell_μB": 0.88, "largest_move_of_a_slab_atom_Å": 0.3, "structure_Å": "Ti 9.33 6.52 1.51; C 9.65 4.45 2.43; C 10.63 5.30 3.06; C 9.93 6.28 3.80; C 8.53 6.03 3.69; C 8.36 4.89 2.87; Ti 10.06 11.38 1.51; C 10.34 9.37 2.39; C 11.32 10.18 3.08; C 10.64 11.15 3.84; C 9.24 10.93 3.70; C 9.05 9.82 2.85; Ti 1.52 4.13 1.46; C 1.76 2.15 2.44; C 2.76 2.98 3.06; C 2.11 4.00 3.78; C 0.70 3.79 3.68; C 0.48 2.63 2.90"}}, {"copies": 4, "per_nm²": 2.2, "each_further_copy_eV": {"rev-vdW-DF2": 3.35, "r²SCAN+rVV10": 3.88, "optB88-vdW": 3.29, "RPBE": 4.76, "range": "1.47 eV, 38% of their mean size (0.59 eV without RPBE)", "signs": "agree"}, "mean_of_all_copies_eV": {"rev-vdW-DF2": 3.38, "r²SCAN+rVV10": 3.89, "optB88-vdW": 3.33, "RPBE": 4.85}, "in_rev-vdW-DF2": {"copies_by_their_bonds": {"C to 1 Ti; H to 1 Ti; Ti to 3 Si and 2 Ti": 2, "C to 1 Ti; Ti to 3 Si and 2 Ti": 2}, "bonds_to_the_slab_Å": {"C–Ti": "2.43 to 2.55", "H–Ti": "2.04 to 2.07", "Ti–Si": "2.50 to 2.71", "Ti–Ti": "2.91 to 3.10"}, "to_the_nearest_other_copy_Å": "3.17 to 4.82", "mean_bader_charge_e": 0.51, "work_function_eV": 3.68, "moment_of_the_cell_μB": 1.35, "largest_move_of_a_slab_atom_Å": 0.27, "structure_Å": "Ti 9.49 6.61 1.48; C 8.64 6.24 3.69; C 8.42 5.10 2.89; C 9.71 4.62 2.44; C 10.71 5.43 3.08; C 10.05 6.44 3.81; Ti 2.09 8.94 1.52; C 2.42 6.87 2.44; C 3.39 7.72 3.07; C 2.70 8.71 3.81; C 1.30 8.45 3.69; C 1.12 7.31 2.88; Ti 8.66 1.69 1.51; C 9.93 0.50 3.07; C 9.25 1.47 3.84; C 7.85 1.24 3.71; C 7.65 0.12 2.86; C 8.95 -0.31 2.39; Ti -5.21 11.41 1.52; C -4.04 13.17 2.46; C -5.32 13.12 3.12; C -5.41 11.89 3.81; C -4.18 11.19 3.64; C -3.33 11.98 2.84"}}, {"copies": 5, "per_nm²": 2.7, "each_further_copy_eV": {"rev-vdW-DF2": 3.27, "r²SCAN+rVV10": 3.89, "optB88-vdW": 3.29, "RPBE": 5.3, "range": "2.03 eV, 52% of their mean size (0.62 eV without RPBE)", "signs": "agree"}, "mean_of_all_copies_eV": {"rev-vdW-DF2": 3.36, "r²SCAN+rVV10": 3.89, "optB88-vdW": 3.32, "RPBE": 4.94}, "in_rev-vdW-DF2": {"copies_by_their_bonds": {"C to 1 Ti; H to 1 Ti; Ti to 3 Si and 2 Ti": 5}, "bonds_to_the_slab_Å": {"C–Ti": "2.43", "H–Ti": "2.04", "Ti–Si": "2.54 to 2.67", "Ti–Ti": "2.93 to 3.08"}, "to_the_nearest_other_copy_Å": "3.12", "mean_bader_charge_e": 0.45, "work_function_eV": 3.54, "largest_move_of_a_slab_atom_Å": 0.13, "structure_Å": "Ti 10.04 11.37 1.52; C 10.31 9.36 2.39; C 11.29 10.16 3.08; C 10.60 11.13 3.85; C 9.20 10.91 3.70; C 9.01 9.80 2.85; Ti 8.64 1.67 1.52; C 8.91 -0.34 2.39; C 9.89 0.46 3.08; C 9.20 1.43 3.85; C 7.80 1.21 3.70; C 7.61 0.10 2.85; Ti 2.09 8.95 1.52; C 2.36 6.94 2.39; C 3.34 7.74 3.08; C 2.66 8.70 3.85; C 1.25 8.49 3.70; C 1.06 7.38 2.85; Ti 1.39 4.10 1.52; C 1.66 2.08 2.39; C 2.64 2.88 3.08; C 1.96 3.85 3.85; C 0.56 3.64 3.70; C 0.36 2.53 2.85; Ti 9.34 6.52 1.52; C 9.61 4.51 2.39; C 10.59 5.31 3.08; C 9.90 6.28 3.85; C 8.50 6.06 3.70; C 8.31 4.95 2.85"}}, {"copies": 6, "per_nm²": 3.3, "each_further_copy_eV": {"rev-vdW-DF2": 4.54, "r²SCAN+rVV10": 5.19, "optB88-vdW": 4.38, "RPBE": 6.19, "range": "1.81 eV, 36% of their mean size (0.81 eV without RPBE)", "signs": "agree"}, "mean_of_all_copies_eV": {"rev-vdW-DF2": 3.55, "r²SCAN+rVV10": 4.11, "optB88-vdW": 3.5, "RPBE": 5.15}, "in_rev-vdW-DF2": {"copies_by_their_bonds": {"C to 1 Ti; H to 1 Ti; Ti to 3 Si and 2 Ti": 4, "Ti to 3 Si and 1 Ti": 1, "Ti to 2 Si and 1 Ti": 1}, "bonds_to_the_slab_Å": {"C–Ti": "2.42 to 2.46", "H–Ti": "2.02 to 2.09", "Ti–Si": "2.46 to 3.00", "Ti–Ti": "2.76 to 3.10"}, "to_the_nearest_other_copy_Å": "3.16 to 3.31", "contacts_of_bonding_length_between_copies": {"Ti–Ti": 1}, "mean_bader_charge_e": 0.48, "work_function_eV": 3.71, "largest_move_of_a_slab_atom_Å": 0.27, "structure_Å": "Ti 8.91 1.88 1.56; C 9.14 -0.19 2.39; C 10.19 0.57 3.02; C 9.59 1.54 3.86; C 8.18 1.36 3.81; C 7.89 0.29 2.94; Ti 10.03 11.37 1.51; C 10.37 9.37 2.46; C 11.32 10.24 3.10; C 10.60 11.21 3.84; C 9.21 10.93 3.72; C 9.06 9.78 2.90; Ti 2.12 8.99 1.50; C 2.37 7.01 2.42; C 3.30 7.85 3.13; C 2.56 8.81 3.85; C 1.18 8.56 3.66; C 1.05 7.43 2.82; Ti 1.44 4.12 1.53; C 1.77 2.10 2.38; C 2.81 2.89 3.00; C 2.20 3.85 3.82; C 0.79 3.65 3.79; C 0.52 2.55 2.94; Ti 7.86 5.30 1.64; C 7.92 6.11 3.88; C 6.74 6.61 3.28; C 5.90 5.51 2.98; C 6.55 4.33 3.39; C 7.81 4.70 3.95; Ti -4.04 5.53 1.80; C -2.08 5.39 3.07; C -2.60 6.71 3.25; C -3.83 6.60 3.95; C -4.08 5.23 4.19; C -3.00 4.48 3.65"}}, {"copies": 7, "per_nm²": 3.8, "each_further_copy_eV": {"rev-vdW-DF2": 4.77, "r²SCAN+rVV10": 5.39, "optB88-vdW": 4.75, "RPBE": 7.02, "range": "2.27 eV, 41% of their mean size (0.64 eV without RPBE)", "signs": "agree"}, "mean_of_all_copies_eV": {"rev-vdW-DF2": 3.73, "r²SCAN+rVV10": 4.29, "optB88-vdW": 3.68, "RPBE": 5.42}, "in_rev-vdW-DF2": {"copies_by_their_bonds": {"C to 1 Ti; H to 1 Ti; Ti to 3 Si and 2 Ti": 3, "Ti to 3 Si and 1 Ti": 1, "C to 1 Ti; Ti to 3 Si and 2 Ti": 1, "Ti to 2 Si and 2 Ti": 1, "Ti to 2 Si and 1 Ti": 1}, "bonds_to_the_slab_Å": {"C–Ti": "2.44 to 2.54", "H–Ti": "2.04 to 2.12", "Ti–Si": "2.48 to 2.95", "Ti–Ti": "2.81 to 3.36"}, "to_the_nearest_other_copy_Å": "2.36 to 3.29", "contacts_of_bonding_length_between_copies": {"Ti–Ti": 3, "H–Ti": 1, "C–Ti": 1}, "mean_bader_charge_e": 0.45, "work_function_eV": 3.63, "largest_move_of_a_slab_atom_Å": 0.29, "structure_Å": "Ti 7.18 0.51 1.65; C 6.04 -0.55 3.47; C 7.29 -0.11 3.96; C 7.32 1.31 3.89; C 6.08 1.74 3.36; C 5.29 0.59 3.08; Ti 9.21 6.54 1.51; C 9.27 4.55 2.48; C 10.21 5.34 3.22; C 9.51 6.38 3.87; C 8.12 6.21 3.61; C 7.96 5.07 2.79; Ti 2.22 9.12 1.67; C 3.39 7.33 2.37; C 4.29 8.41 2.66; C 3.69 9.23 3.63; C 2.43 8.71 3.98; C 2.21 7.52 3.19; Ti 10.03 11.43 1.54; C 10.32 9.46 2.46; C 11.22 10.33 3.17; C 10.46 11.26 3.91; C 9.08 10.95 3.73; C 8.99 9.84 2.87; Ti 0.23 6.97 2.02; C -1.50 8.24 2.94; C -2.02 7.03 2.40; C -1.53 5.95 3.19; C -0.73 6.50 4.21; C -0.71 7.92 4.06; Ti 1.34 4.14 1.57; C 1.86 2.13 2.37; C 2.83 3.01 2.96; C 2.17 3.89 3.85; C 0.79 3.54 3.87; C 0.60 2.45 2.99; Ti 10.47 0.93 1.77; C 10.68 2.04 3.93; C 10.53 0.65 4.18; C 11.63 -0.02 3.60; C 12.46 0.96 2.99; C 11.87 2.23 3.19"}}, {"copies": 8, "per_nm²": 4.3, "each_further_copy_eV": {"rev-vdW-DF2": 6.14, "r²SCAN+rVV10": 6.62, "optB88-vdW": 6.23, "RPBE": 9.06, "range": "2.92 eV, 42% of their mean size (0.48 eV without RPBE)", "signs": "agree"}, "mean_of_all_copies_eV": {"rev-vdW-DF2": 4.03, "r²SCAN+rVV10": 4.58, "optB88-vdW": 3.99, "RPBE": 5.87}, "in_rev-vdW-DF2": {"copies_by_their_bonds": {"Ti to 3 Si and 1 Ti": 2, "C to 1 Ti; H to 1 Ti; Ti to 2 Si and 3 Ti": 2, "C to 1 Ti; H to 1 Ti; Ti to 2 Si and 1 Ti": 1, "Ti to 3 Si and 2 Ti": 1, "C to 1 Ti; H to 1 Ti; Ti to 3 Si and 1 Ti": 1, "C to 1 Ti; H to 1 Ti; Ti to 3 Si and 2 Ti": 1}, "bonds_to_the_slab_Å": {"C–Ti": "2.24 to 2.45", "H–Ti": "1.93 to 2.00", "Ti–Si": "2.42 to 2.80", "Ti–Ti": "2.86 to 3.29"}, "to_the_nearest_other_copy_Å": "2.38 to 3.26", "contacts_of_bonding_length_between_copies": {"H–Ti": 2, "C–Ti": 4, "Ti–Ti": 1}, "mean_bader_charge_e": 0.39, "work_function_eV": 3.37, "largest_move_of_a_slab_atom_Å": 0.41, "structure_Å": "Ti 4.90 12.87 1.89; C 5.30 11.33 3.84; C 4.22 12.16 4.15; C 3.23 12.05 3.11; C 3.73 11.10 2.12; C 5.05 10.66 2.62; Ti -1.16 4.15 1.53; C -0.42 5.43 3.45; C -1.67 5.93 3.03; C -2.64 4.92 3.23; C -1.99 3.79 3.79; C -0.62 4.12 3.94; Ti 3.92 3.83 1.54; C 2.66 2.27 2.34; C 3.89 2.07 3.06; C 4.10 3.18 3.92; C 3.00 4.06 3.80; C 2.12 3.51 2.83; Ti 4.09 8.68 1.71; C 4.68 7.80 3.89; C 3.37 8.34 4.01; C 2.53 7.65 3.12; C 3.32 6.72 2.36; C 4.66 6.78 2.91; Ti -0.45 9.26 1.39; C -1.63 10.81 2.69; C -1.82 9.55 3.32; C -0.56 9.11 3.79; C 0.41 10.09 3.46; C -0.25 11.15 2.78; Ti 9.88 11.58 1.81; C 8.44 12.40 3.53; C 8.65 11.03 3.80; C 10.02 10.83 4.10; C 10.66 12.09 4.03; C 9.69 13.05 3.68; Ti 8.39 2.14 1.72; C 8.02 4.32 2.47; C 7.71 3.59 3.65; C 8.83 2.85 4.04; C 9.89 3.05 3.10; C 9.40 3.99 2.09; Ti 9.05 6.45 1.61; C 8.31 7.17 3.73; C 8.38 8.24 2.80; C 9.76 8.36 2.37; C 10.51 7.39 3.13; C 9.61 6.66 3.93"}}, {"copies": 10, "per_nm²": 5.4, "each_further_copy_eV": {"rev-vdW-DF2": 6.31, "r²SCAN+rVV10": 7.03, "optB88-vdW": 6.37, "RPBE": 9.02, "range": "2.71 eV, 38% of their mean size (0.72 eV without RPBE)", "signs": "agree"}, "mean_of_all_copies_eV": {"rev-vdW-DF2": 4.48, "r²SCAN+rVV10": 5.07, "optB88-vdW": 4.47, "RPBE": 6.5}, "in_rev-vdW-DF2": {"copies_by_their_bonds": {"Ti to 2 Si and 1 Ti": 2, "C to 1 Ti; H to 1 Ti; Ti to 3 Si and 2 Ti": 2, "C to 1 Ti (×2); Ti to 3 Si and 2 Ti": 1, "C to 1 Ti; H to 1 Ti; Ti to 3 Si and 1 Ti": 1, "C to 1 Ti; C to 2 Ti; H to 1 Ti; Ti to 3 Si and 2 Ti": 1, "Ti to 2 Si and 2 Ti": 1, "Ti to 3 Si and 1 Ti": 1, "Ti to 2 Si": 1}, "bonds_to_the_slab_Å": {"C–Ti": "2.12 to 2.57", "H–Ti": "1.88 to 2.00", "Ti–Si": "2.46 to 2.87", "Ti–Ti": "2.90 to 3.41"}, "to_the_nearest_other_copy_Å": "2.23 to 2.71", "contacts_of_bonding_length_between_copies": {"Ti–Ti": 10, "C–Ti": 13, "H–Ti": 6}, "mean_bader_charge_e": 0.28, "work_function_eV": 3.14, "largest_move_of_a_slab_atom_Å": 0.38, "structure_Å": "Ti 8.37 9.49 2.29; C 8.37 10.99 4.50; C 7.92 11.57 3.26; C 6.74 10.88 2.88; C 6.58 9.76 3.75; C 7.55 9.90 4.79; Ti 9.18 6.83 1.69; C 11.22 6.73 2.56; C 11.23 7.90 1.75; C 10.65 9.10 2.48; C 9.83 8.30 3.48; C 10.36 6.95 3.62; Ti 1.94 9.19 1.90; C 4.07 8.79 2.56; C 3.86 10.16 2.12; C 3.03 10.79 3.13; C 2.87 9.86 4.20; C 3.42 8.64 3.82; Ti 8.71 1.93 1.64; C 11.06 2.58 1.66; C 10.18 3.59 2.22; C 9.56 3.07 3.41; C 10.04 1.75 3.59; C 10.86 1.42 2.49; Ti 7.08 -0.14 2.30; C 6.49 0.01 4.76; C 7.22 1.18 4.48; C 6.58 1.87 3.42; C 5.38 1.16 3.12; C 5.35 -0.01 3.93; Ti 0.20 6.91 2.10; C 0.34 8.34 4.88; C 0.16 8.73 3.48; C -1.28 8.74 3.30; C -1.90 8.42 4.52; C -0.90 8.17 5.48; Ti -1.29 4.57 1.74; C -0.37 3.87 3.64; C -0.74 5.24 3.93; C -2.12 5.24 4.18; C -2.63 3.95 4.00; C -1.57 3.09 3.64; Ti 0.73 -0.56 1.73; C 2.76 -0.13 2.63; C 2.32 0.99 1.87; C 1.25 1.62 2.60; C 1.08 0.89 3.80; C 1.99 -0.18 3.82; Ti 1.40 4.11 1.88; C 2.14 5.82 3.12; C 3.08 5.46 2.08; C 3.59 4.16 2.43; C 3.07 3.79 3.69; C 2.23 4.82 4.14; Ti 6.40 7.65 2.49; C 5.37 6.01 3.95; C 6.23 5.39 3.03; C 7.55 5.86 3.29; C 7.49 6.71 4.44; C 6.14 6.84 4.81"}}], "denser_layers": "With 11 copies PET-MAD's relaxations left no such layer: a copy rose out of contact with the slab (14 starts); a copy broke up (11 starts); two copies came within bonding distance (7 starts). DFT didn't try that count. So the last row is where the search ended, and a real layer may saturate before or after it.", "whether_the_methods_agree_on_further_copies": {"margin_eV": 0.05, "on_each_member's_sign": {"agree": 9, "disagree": 0}, "on_each_pair's_order": {"agree": 25, "disagree": 6, "too_close_to_tell": 5}}, "run_times": ["a search for a fragment's layers with the learned potential PET-MAD (285 atoms): 16,825 s on 16 vCPUs (Intel Xeon).", "anneals by molecular dynamics, and relaxations with a learned potential, and not DFT, 9 runs (131 to 230 atoms): 109 to 174 s each on one shared H100.", "relaxations with a learned potential, and not DFT, 9 runs (131 to 230 atoms): 2 to 4 s each on one shared H100.", "rev-vdW-DF2 relaxation of a slab in our DFT code, 34 runs (120 to 208 atoms): 89 to 4,376 s each on 16 vCPUs (AMD EPYC, Intel Xeon).", "rev-vdW-DF2 single point on a slab in our DFT code, with a search for lower electronic states, 7 runs (131 to 230 atoms): 453 to 1,477 s each on 32 vCPUs (Intel Xeon).", "r²SCAN+rVV10 single point on a slab in our DFT code, with a search for lower electronic states, 6 runs (131 to 230 atoms): 221 to 1,838 s each on 32 vCPUs (AMD EPYC, Intel Xeon).", "optB88-vdW single point on a slab in our DFT code, with a search for lower electronic states, 6 runs (131 to 230 atoms): 75 to 1,264 s each on 32 vCPUs (AMD EPYC, Intel Xeon).", "RPBE single point on a slab in our DFT code, with a search for lower electronic states, 6 runs (131 to 230 atoms): 55 to 768 s each on 32 vCPUs (AMD EPYC, Intel Xeon).", "rev-vdW-DF2 single point on a slab in our DFT code, with a search for lower electronic states, 4 runs (120 to 186 atoms): 76 to 1,492 s each on 16 vCPUs (AMD EPYC, Intel Xeon).", "r²SCAN+rVV10 single point on a slab in our DFT code, with a search for lower electronic states, 4 runs (120 to 197 atoms): 217 to 990 s each on 16 vCPUs (AMD EPYC, Intel Xeon).", "optB88-vdW single point on a slab in our DFT code, with a search for lower electronic states, 4 runs (120 to 197 atoms): 92 to 318 s each on 16 vCPUs (AMD EPYC, Intel Xeon).", "RPBE single point on a slab in our DFT code, with a search for lower electronic states, 4 runs (120 to 197 atoms): 109 to 221 s each on 16 vCPUs (Intel Xeon).", "a run of our DFT code that needed more memory (197 atoms): 854 s on 16 vCPUs (Intel Xeon).", "rev-vdW-DF2 relaxation of a slab in our DFT code, 3 runs (230 atoms): 493 to 1,705 s each on 32 vCPUs (Intel Xeon)."]}